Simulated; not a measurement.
{"property": "capture of carriers at a defect's level", "host": "Hf₀.₅Zr₀.₅O₂ in hafnia's polar orthorhombic form, with Hf and Zr in alternate (001) planes", "formula": "HfZrO4", "space_group": "Pc", "defect": "Ti on a site of Hf next to Y on a site of Hf", "symbol": "Ti_Hf–Y_Hf", "level": "(+1/0)", "series": ["Capture at the levels of Ti_Hf–Y_Hf in Hf₀.₅Zr₀.₅O₂ in hafnia's polar orthorhombic form, with Hf and Zr in alternate (001) planes", "Capture at the (+1/0) level of Ti_Hf in Hf₀.₅Zr₀.₅O₂ in hafnia's polar orthorhombic form, with Hf and Zr in alternate (001) planes, alone and with a neighbouring defect", "Capture at the (+1/0) level of Y_Hf in Hf₀.₅Zr₀.₅O₂ in hafnia's polar orthorhombic form, with Hf and Zr in alternate (001) planes, alone and with a neighbouring defect"], "method": "Every value is calculated by DFT, and not measured, in our plane-wave PAW DFT code. Each is under its method's name: the screened hybrid HSE06; DD-r²SCAN, which is r²SCAN with a share of 1/ε∞ = 0.205 of unscreened exact exchange; the middle-range hybrid HISS; or plain r²SCAN, whose gap is too narrow. The cell has 144 sites, on r²SCAN's lattice, with one mean-value k-point and smooth cutoffs centred on 510 eV (HSE06 and HISS) and 540 eV (DD-r²SCAN and r²SCAN). Each charge's start came from a search of many sites, shapes and spins in r²SCAN and HSE06, on an earlier build. HSE06 relaxed those starts. To find two states that a downhill path joins, one charge's structure is then given the other charge and relaxed. Each method relaxed both states at those spins, and followed each along the line through the minima, with closed shells kept unpolarised. Lower electronic states were searched for at both minima's structures, and not at the other points. The points take a looser SCF tolerance than the default, which moved a test's energy by under 0.2 meV. Where the carrier leaves its orbital on the defect, the difference of the two curves is extended as a straight line. Levels have Kumagai and Oba's correction (Phys. Rev. B 89, 195205), and count from that method's own band edges. The ions beyond the cell are added, as a second vibration that a point charge displaces, to the relaxation energies, Huang–Rhys factors, light, barriers and cross-sections. Cross-sections follow Alkauskas, Yan and Van de Walle (Phys. Rev. B 90, 075202), on each method's anharmonic curves. All take HSE06's electron–phonon coupling with the bands within 26 meV of the edge, uncorrected for the cell's charge, and a point charge's Sommerfeld factor at HSE06's harmonic mean mass. That analysis is by our own code. There is no spin–orbit coupling, dispersion term, vibrational entropy or narrowing of the gap by vibrations.", "lab_check": {"result": "This kind missed most of the marks that were set before it was compared with measurements. Only its levels passed. The figures are HSE06's, mostly for Si, Ge and GaN, and no gate oxide or silicon nitride was checked.", "levels": "Passed in HSE06 and DD-r²SCAN, and missed in the other two. 55 of 57 were found, and missed by 0.13 eV on average (10% of the gap), and by up to 0.67. DD-r²SCAN's missed by 0.13, HISS's by 0.18 and r²SCAN's by 0.28. Differences within a host missed by 0.14 eV, which is 90% of their mean size, though those over 0.2 eV had the right sign in 93% of pairs. The only three in oxides (Ga₂O₃ and ZnO) were all about 0.4 eV too shallow (34 to 71% of their depth). HSE06's gaps of GaN and AlN are 8% too narrow, and the other hybrids' 5 to 16% too wide. Oxides' gaps may be further off.", "relaxation_energies": "Missed. 20 were too large by 0.17 eV on average (53% of the measured mean), as an offset and not a factor, and the other hybrids' were larger still. In GaN about 0.07 eV of that comes from how the measured ones are defined. Changes within a host were good to 28%, and those over 0.1 eV had the right sign in 96% of pairs. Ten phonon energies were 37% too low, largely as they leave out the ions beyond the cell.", "light": "Missed. All 16 energies were too low, by 0.45 eV on average (17%; DD-r²SCAN's missed by 12% and HISS's by 11%) and by up to 1.3 in ZnO, though changes over 0.2 eV within a host all had the right sign. Ten widths in GaN were within 11% on average, but their order was unreliable.", "cross_sections": "Missed badly. 30 of 44 got a value. The 16 that release under three times their relaxation energy were off by a median factor of 10, and by up to 10⁵. The other 14 were off by a median factor of about 6,000, and by up to 10¹⁰ or more, nearly all too low, as were all 7 at attractive centres.", "barriers": "Missed. The cross-sections' own had a value for only 11, which missed by 0.02 eV on average, or as much as their size. Of the 16 classical barriers on the curves, 8 were under 0.1 eV, and the rest were 0.12 to 2.3 eV. So a high barrier or a small cross-section here doesn't show that the real capture is slow."}, "known_error": "A random sample, of 69 levels of 25 defects, was repeated in HSE06 in a cell about twice as large, at one k-point. In gaps over 2 eV the levels moved by 0.3% of the gap on average, the relaxation energies by 1.5% of their mean and the barriers by 5% of theirs. In narrower gaps those were 1.3%, 7% and 27%, the last mostly in a few cases. Cross-sections typically moved under twofold, but at worst by over 10⁵ (in Ge). By the later, fuller set of those repeats, about one in nine distances between the minima, and one in seven Huang–Rhys factors, moved by 10% or more. Searching 26 crossings in all coordinates changed their barriers by about 20% of their mean, and lowered 5 by over 0.1 eV. In a small cell, VASP's HSE06 repeated 172 sums of the two relaxation energies to 0.3% of their mean in the wider gaps, and to 0.5% in the narrower. In one more it ended in another electronic state, and was 55% higher. A barrier that rests on an extended curve is rough. Searching 61 defects again, with three times the random moves, found a lower state at 7 of their 183 stable charges (4%).", "definitions": "Q is the mass-weighted distance along the straight line from the higher charge's minimum (x = 0) to the lower's (x = 1). A charge's relaxation energy is its energy at the other's structure above its own minimum. Its phonon energy is from the cell's curvature along Q about that minimum, and its Huang–Rhys factor counts the phonons in its relaxation. A barrier on the curves is the least classical energy at which the two states meet, with the carrier at its band's edge. Tunnelling or a crossing off the line can make a real activation energy far lower, and a repulsive centre's field adds to it. Marcus's is (released − λ)²/4λ, for the mean relaxation energy λ, where the two are within twofold. A capture is inverted if it releases more than the final charge's relaxation energy. Light's energies are vertical ones, between the level and that band's edge. They're given where they lie in the gap and both charges keep the carrier on the defect, and don't show that it glows. A width is at half height, for a Gaussian. It takes one vibration along the line for all those in the cell, and so is narrower than they would give wherever soft and stiff ones both take part. A cross-section is for direct capture by many phonons alone, into one final structure, and is the coefficient over √(3kT/m), with the density-of-states mass. It leaves out capture through excited or hydrogen-like states, other vibrations, Auger capture and light, so a real one can be far larger. The carrier is taken to be in its band, though many oxides trap holes by themselves. A host's atom between the sites, with an empty site beside it, has sometimes just swung aside by about 1 Å, with its bonds whole. A small v is a vacancy.", "notes_with_values_in_HSE06_unless_they_name_another_method": ["In this host HSE06 traps a hole with no defect, about 0.35 eV from its band's edge. So a defect binds one only by as much as its level is deeper than that.", "Some of these results are doubtful; see the notes after them."], "band_gap_eV": {"HSE06": 5.62, "DD-r²SCAN": 6.33, "HISS": 6.49, "r²SCAN": 4.47}, "level_above_valence_band_eV": {"HSE06": 0.61, "DD-r²SCAN": 1.0, "HISS": 1.12, "r²SCAN": -0.06}, "distance_between_the_minima_u½Å": {"HSE06": 2.8, "DD-r²SCAN": 2.9, "HISS": 2.98, "r²SCAN": 2.32}, "longest_move_of_an_atom_Å": {"HSE06": 0.2, "DD-r²SCAN": 0.21, "HISS": 0.24, "r²SCAN": 0.14}, "part_of_each_relaxation_energy_from_ions_beyond_the_cell_eV": 0.29, "states": [{"charge": 1, "net_spin_μB": 2, "structure_in_HSE06": "One Y lies on a 7-fold site of Hf, with 7 O at 2.14 to 2.55 Å. One Ti lies on a 7-fold site of Hf, with 7 O at 1.88 to 2.22 Å. Those two atoms are 3.91 Å apart.", "relaxation_is_a_rough_one_from_an_extended_curve_in": "HSE06, DD-r²SCAN and r²SCAN", "relaxation_energy_eV": {"HSE06": 1.15, "DD-r²SCAN": 1.3, "HISS": 1.48, "r²SCAN": 0.89}, "phonon_energy_meV": {"HSE06": 33, "DD-r²SCAN": 33, "HISS": 35, "r²SCAN": 28}, "Huang_Rhys_factor": {"HSE06": 30.0, "DD-r²SCAN": 34.0, "HISS": 37.0, "r²SCAN": 25.0}}, {"charge": 0, "net_spin_μB": 1, "structure_in_HSE06": "One Y lies on a 7-fold site of Hf, with 7 O at 2.14 to 2.56 Å. One Ti lies on a 7-fold site of Hf, with 7 O at 1.87 to 2.36 Å. Those two atoms are 3.87 Å apart.", "relaxation_energy_eV": {"HSE06": 1.31, "DD-r²SCAN": 1.38, "HISS": 1.48, "r²SCAN": 1.03}, "phonon_energy_meV": {"HSE06": 34, "DD-r²SCAN": 34, "HISS": 35, "r²SCAN": 35}, "Huang_Rhys_factor": {"HSE06": 33.0, "DD-r²SCAN": 35.0, "HISS": 37.0, "r²SCAN": 25.0}}], "electron_capture": {"reaction": "Ti_Hf–Y_Hf(+1) + e⁻ → Ti_Hf–Y_Hf(0)", "centre": "attractive", "energy_released_eV": {"HSE06": 5.01, "DD-r²SCAN": 5.33, "HISS": 5.38, "r²SCAN": 4.53}, "barrier_rests_on_an_extended_curve_in": "HSE06, DD-r²SCAN, HISS and r²SCAN", "barrier_on_the_curves_eV": {"HSE06": "over 2.5", "DD-r²SCAN": "over 2.5", "HISS": "over 2.5", "r²SCAN": "over 2.5"}, "Marcus's_barrier_eV": {"HSE06": "over 2.5", "DD-r²SCAN": "over 2.5", "HISS": "over 2.5", "r²SCAN": "over 2.5"}, "emitted_light_eV": {"HSE06": 3.69, "DD-r²SCAN": 3.95, "HISS": 3.89, "r²SCAN": 3.5}, "its_width_at_0_K_eV": {"HSE06": 0.56, "DD-r²SCAN": 0.57, "HISS": 0.58, "r²SCAN": 0.51}, "doubts_on_the_cross_section": "In HSE06 the capture releases over three times its relaxation energy, where one vibration gives far too little, and other routes usually take over. The coupling along the line is very weak, as it is where symmetry forbids it, so other vibrations, or a band just past the edge, may carry the capture. An attractive centre often captures much faster through its hydrogen-like states.", "direct_multiphonon_cross_section_at_300_K_cm²": {"HSE06": "under 1e-24", "DD-r²SCAN": "under 1e-24", "HISS": "under 1e-24", "r²SCAN": "under 1e-24"}, "in_HSE06": {"coupling_eV_per_u½Å": 0.0024, "coupling_taken_at": "Ti_Hf–Y_Hf(+1)", "Sommerfeld_factor_at_300_K": 9.2}}, "hole_capture": {"reaction": "Ti_Hf–Y_Hf(0) + h⁺ → Ti_Hf–Y_Hf(+1)", "centre": "neutral", "energy_released_eV": {"HSE06": 0.61, "DD-r²SCAN": 1.0, "HISS": 1.12, "r²SCAN": -0.06}, "barrier_rests_on_an_extended_curve_in": "HSE06, DD-r²SCAN and r²SCAN", "barrier_on_the_curves_eV": {"HSE06": 0.08, "DD-r²SCAN": 0.02, "HISS": 0.03}, "Marcus's_barrier_eV": {"HSE06": 0.08, "DD-r²SCAN": 0.02, "HISS": 0.02, "r²SCAN": 0.27}, "absorbed_light_that_frees_the_carrier_eV": {"HSE06": 1.92, "DD-r²SCAN": 2.38, "HISS": 2.6, "r²SCAN": 0.97}, "doubts_on_the_cross_section": "A value over 1.7e-14 cm² passes what s-wave scattering allows at 300 K, so it only shows that the capture is very fast.", "direct_multiphonon_cross_section_at_300_K_cm²": {"HSE06": 2.5e-15, "DD-r²SCAN": 2e-14, "HISS": 1.6e-14, "r²SCAN": 8.1e-19}, "its_range_among_the_hybrids_in_decades": 0.9, "in_HSE06": {"coupling_eV_per_u½Å": 0.04, "coupling_taken_at": "Ti_Hf–Y_Hf(+1)", "Sommerfeld_factor_at_300_K": 1.0, "coefficient_at_300_K_cm³_per_s": 1.9e-08, "cross_section_cm²": {"150 K": 1.6e-15, "450 K": 3.2e-15}, "its_activation_energy_near_300_K_eV": 0.02}}, "agreement_between_methods": {"the_level_lies": {"in the gap's lower half": "HSE06, DD-r²SCAN and HISS", "outside the gap": "r²SCAN"}, "the_lower_barrier_on_the_curves_is": {"the hole's": "HSE06, DD-r²SCAN, HISS and r²SCAN"}, "the_electron's_capture_is": {"inverted": "HSE06, DD-r²SCAN, HISS and r²SCAN"}, "the_hole's_capture_is": {"not inverted": "HSE06, DD-r²SCAN, HISS and r²SCAN"}, "range_of_λ_among_the_hybrids_as_percent_of_its_mean": 18}, "atoms_in_HSE06": {"orbital_that_takes_the_carrier": "By Löwdin's projections at x = 0.5 and one k-point, which can make like atoms differ, it has 66% on O9 (mostly p), 8% on O11 (mostly p) and 6% on O13 (mostly p), and 3% on the half of the atoms that is furthest from the defect.", "bonds_and_near_distances_that_change_most_Å_from_+1_to_0": ["O5–Ti1 2.102 → 2.361", "O9–Ti1 2.220 → 2.023", "Zr2–O9 2.310 → 2.158", "O14–Zr1 2.153 → 2.279", "Zr1–O9 2.185 → 2.071", "O13–Zr3 2.255 → 2.171"], "columns": "atom | place at x = 0, in Å from the defect's middle | move to x = 1, in Å | moments at x = 0 and 1, in μB | Bader charges likewise", "nearest_atoms": ["Y1 | -1.32 -1.44 0.06 | 0.00 0.00 0.00 | 0.01 0.01 | 2.28 2.27", "Ti1 | 1.32 1.44 -0.06 | 0.05 -0.10 0.17 | -0.03 -0.02 | 2.42 2.43", "O1 | 0.75 -0.20 -0.77 | 0.02 -0.01 0.03 | 0.42 0.35 | -1.04 -1.09", "O2 | 2.34 2.56 -1.25 | -0.01 -0.04 0.05 | 0.00 0.00 | -1.32 -1.34", "O3 | 0.07 2.19 1.22 | -0.03 0.01 -0.01 | 0.02 0.00 | -1.32 -1.33", "O4 | 2.92 0.21 -0.63 | 0.08 -0.03 -0.04 | 0.55 0.57 | -1.01 -0.99", "O5 | -0.21 2.23 -1.25 | -0.07 0.04 -0.03 | 0.01 0.00 | -1.35 -1.36", "O6 | 2.60 2.54 1.23 | 0.01 0.04 0.03 | 0.00 0.00 | -1.36 -1.36", "O7 | -2.17 0.34 -0.78 | -0.01 0.00 0.01 | 0.01 0.01 | -1.38 -1.38", "O8 | -2.73 -2.53 1.33 | 0.00 0.00 -0.01 | 0.00 0.00 | -1.38 -1.38", "O9 | 1.82 0.22 1.73 | 0.04 0.06 0.04 | 0.78 0.00 | -0.83 -1.32", "O10 | -0.14 -2.81 -1.29 | 0.00 0.00 0.00 | 0.00 0.00 | -1.40 -1.41", "O11 | -0.64 -0.43 1.97 | -0.08 -0.02 0.01 | 0.06 0.00 | -1.33 -1.36", "O12 | -0.03 -2.91 1.33 | 0.04 0.05 0.00 | 0.00 0.00 | -1.38 -1.39", "Zr1 | 0.96 -1.59 2.60 | 0.06 0.15 -0.04 | 0.00 0.00 | 2.73 2.74", "Zr2 | 3.69 1.28 2.57 | -0.05 -0.07 -0.03 | 0.00 0.00 | 2.73 2.74", "O13 | 4.41 -0.44 1.79 | 0.09 -0.03 0.00 | 0.06 0.01 | -1.34 -1.37", "O14 | -0.26 -2.86 3.85 | 0.00 0.02 0.00 | 0.00 0.00 | -1.38 -1.39", "Zr3 | 6.27 -1.46 2.55 | 0.01 0.00 -0.01 | 0.00 0.00 | 2.74 2.74"]}, "curves_in_HSE06": {"columns": "x | Q in u½Å | the cell's energy in eV above its own minimum, of Ti_Hf–Y_Hf(+1) | of Ti_Hf–Y_Hf(0). Brackets mark a point that the curve leaves out, as one charge's electrons are changing their state there or before it, and a dash one that wasn't obtained.", "points": ["-1.48 | -4.15 | 2.628 | –", "-1.12 | -3.12 | 1.419 | –", "-0.75 | -2.10 | 0.614 | (2.480)", "-0.38 | -1.06 | 0.151 | 1.935", "0.00 | 0.00 | 0.000 | 1.027", "0.25 | 0.70 | 0.062 | 0.584", "0.50 | 1.40 | 0.239 | 0.263", "0.75 | 2.10 | 0.507 | 0.067", "1.00 | 2.80 | (0.705) | 0.000", "1.36 | 3.81 | (0.834) | 0.150", "1.72 | 4.81 | (1.272) | 0.617", "2.07 | 5.78 | (2.045) | 1.421", "2.42 | 6.75 | (3.216) | 2.627"]}, "host_crystal": {"primitive_cell_Å": ["0.0000 5.0511 0.0000", "-0.0077 0.0000 5.0781", "5.2654 0.0000 -0.0080"], "supercell_matrix": [[-2, 1, -1], [1, -2, -1], [-1, -2, 1]], "nearest_image_Å": 12.5, "means_over_directions_in_r²SCAN": {"optical_permittivity": 4.88, "static_permittivity": 23.6, "mean_longitudinal_optical_phonon_meV": 83}, "masses_of_one_band_and_valley_in_HSE06": {"electron": {"density_of_states": 1.8, "harmonic_mean": 1.8}, "hole": {"density_of_states": 2.5, "harmonic_mean": 1.7}}}, "notes_on_the_results": {"notes_with_values_in_HSE06_unless_they_name_another_method": ["The search for starts, in HSE06 or r²SCAN, met a state well under its own lowest Ti_Hf–Y_Hf(+1), at this charge or another, in which the host had rearranged further or another defect had formed. That state wasn't taken as a start.", "The search for starts, in HSE06 or r²SCAN, met a state well under its own lowest Ti_Hf–Y_Hf(0), at this charge or another, in which the host had rearranged further or another defect had formed. That state wasn't taken as a start.", "In r²SCAN the level lies outside the gap, so one of the two charges would give up its carrier to a band.", "With no defect, this host traps two holes in HSE06 as an O–O bond, and this level is little deeper than that, if at all. "]}, "run_times": ["HSE06 relaxation and search for lower electronic states in our DFT code, 3 runs (144 atoms): 39 to 50 s each on one H100.", "HSE06 in our DFT code: both charges' relaxations, the points of both curves, and the searches for lower electronic states (144 atoms): 297 s on one H100.", "HSE06 relaxation of the perfect supercell, and band edges in the primitive cell, in our DFT code (144 atoms): 24 s on one H200.", "HSE06 electron–phonon couplings with the band edges in our DFT code (144 atoms): 109 s on one H100.", "DD-r²SCAN in our DFT code: both charges' relaxations, the points of both curves, and the searches for lower electronic states (144 atoms): 434 s on one H100.", "DD-r²SCAN relaxation of the perfect supercell, and band edges in the primitive cell, in our DFT code (144 atoms): 24 s on one H200.", "HISS in our DFT code: both charges' relaxations, the points of both curves, and the searches for lower electronic states (144 atoms): 415 s on one H100.", "HISS relaxation of the perfect supercell, and band edges in the primitive cell, in our DFT code (144 atoms): 34 s on one H200.", "r²SCAN in our DFT code: both charges' relaxations, the points of both curves, and the searches for lower electronic states (144 atoms): 1,312 s on 32 vCPUs (Intel Xeon 6975P-C).", "r²SCAN relaxation of the perfect supercell, and band edges in the primitive cell, in our DFT code (144 atoms): 17 s on 32 vCPUs (AMD EPYC)."]}